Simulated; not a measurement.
{"formula": "BeThN2", "space_group": "Cmcm", "property": "orbital make-up of the electronic states", "method": {"name": "r²SCAN, with Löwdin's projections of the states", "program": "our DFT code", "known_error": "In our tests on 61 crystals, our DFT code and VASP agreed within 0.05 eV on a centre and 1 point on a share nine times in ten, but another choice of orbitals often changes a share by 10 to 60% of itself, and typically moves a centre by 0.1 eV, or by 0.3 for an early metal's d and 0.7 for a metal's p."}, "notes": ["Our DFT code projects the states on free atoms' orbitals, made orthogonal by Löwdin's method, and our own script averages over energy, so counts and shares are approximate.", "A shell's centre is the mean energy of the middle 80% of its filled states, over all its element's atoms, and its marks are the means around their 10% and 90% points. Its count includes its share of the bonds, so a formally empty shell has one too.", "What a shell has below the lowest energy that is counted, as in the 2s bands of N, O and F, is left out, so its count can be short.", "Energies are from the valence-band top, and states are counted down to −12 eV. A shell may have gaps between its marks, so its centre is a mean and needn't be a level. Weight in a distant band can pull a mark far out, and the centre too.", "The shares of the highest filled and the lowest empty state are means over any states that are degenerate with them. Those within 0.3 eV can differ, since a flatter band nearby can outweigh that state.", "In reality the 5f states of Th are much changed by spin–orbit coupling and by correlation, which are left out, so their figures are only a rough guide.", "The rest of the states lies in shells that aren't named, such as most elements' outer s, or in no orbital, as between the atoms. Most metals' empty p shells aren't projected on, so their neighbours' counts and shares take in part of that weight.", "The d shell of Th is wide enough to take in part of the neighbours' states, so its weight in the filled states can be too high.", "The f shell of Th is empty in the free atom, so its count is mixed in from other states, and its weight in the filled states depends much on the projection.", "r²SCAN puts the empty f levels of Th too low, so their share of the lowest empty states can be too high.", "These states are calculated without spin–orbit coupling, which would split Th 5f and Th 6d."], "caution": "The crystal's structure or ground state is in some doubt; see the notes after the results.", "structure": {"cell": {"a": 3.359, "b": 10.612, "c": 5.293}, "sites": [["Be", "4c", 0, 0.0936, 0.25], ["Th", "4c", 0, 0.3675, 0.25], ["N", "4a", 0, 0, 0], ["N", "4c", 0, 0.6984, 0.25]], "relaxed_in": "r²SCAN", "starting_structure": "a calculated one from the Alexandria database"}, "values": {"filled_shells": {"Th 6d": {"electrons_per_atom": 1.6, "centre_eV": -3.37, "lower_mark_eV": -5.4, "upper_mark_eV": -1.8}, "Th 5f": {"electrons_per_atom": 0.6, "centre_eV": -2.26, "lower_mark_eV": -4.5, "upper_mark_eV": -1.0}, "N 2p": {"electrons_per_atom": 4.0, "centre_eV": -2.84, "lower_mark_eV": -5.2, "upper_mark_eV": -1.1}}, "shares_within_0.3_eV_of_the_valence_band_top_percent": {"N 2p": 87, "Th 5f": 4, "Th 6d": 2, "the rest": 7}, "shares_within_0.3_eV_of_the_conduction_band_bottom_percent": {"Th 6d": 74, "N 2p": 9, "Th 5f": 9, "the rest": 8}, "shares_of_the_highest_filled_state_percent": {"N 2p": 90, "Th 5f": 1, "the rest": 8}, "shares_of_the_lowest_empty_state_percent": {"Th 6d": 79, "N 2p": 7, "Th 5f": 6, "the rest": 9}}, "ground_state": {"method": "r²SCAN", "program": "our DFT code", "energy_above_hull_meV_per_atom": 21, "magnetic_order": "none"}, "notes_on_the_results": {"notes": ["The remaining notes are on the crystal's structure and ground state.", "In r²SCAN, a gap as narrow as this crystal's is often half the real one, or less."]}, "run_times": {"this_property": ["Our DFT code, r²SCAN single point with density of states (8 atoms, 486 k-points, 3,179-point k-mesh for the density of states): 14 s on 16 vCPUs (Intel Xeon)."]}}